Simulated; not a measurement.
{"formula": "Bi2TeO6", "space_group": "P2_1/c", "property": "point defect", "of": {"defect": "Te on Bi's site"}, "method": {"name": "r²SCAN supercell at one k-point, searched from several starting structures in PBEsol, corrected for its size, and set against HSE06's band edges", "program": "VASP 6.6.1, with our DFT code for the band edges and the permittivity, and pydefect 0.10.1 for the correction"}, "notes": ["Charges from +1 to −3 were calculated, in a supercell of 72 atoms whose images lie 10.9 Å apart. There, at one mean-value k-point, away from Γ, VASP relaxed 19 defect structures with PBEsol, and then, with r²SCAN, the best at each charge that the defect held. A relaxation stops, often at its first step in the second functional, once it is predicted to gain under 4 meV more in the first or 8 meV in the second, and that gain is counted. One that runs out of steps may have up to 50 meV left. The size correction (after Kumagai and Oba) uses a static permittivity of 11.3 to 17.4 by axis.", "Only the nearest neighbours are listed, so longer bonds may be left out. In such a compound of Bi, HSE06's gap may be too wide as well as too narrow, and the levels' depths err with it. The edges' error also passes into the formation energies of charged states, and of those with a shallow or localised carrier.", "The remaining notes are on the crystal's structure and ground state.", "With spin–orbit coupling a gap in r²SCAN is usually too narrow, so it needn't be nearer the real one than the gap without."], "caution": "Some of these results are doubtful; see the notes after them.", "structure": {"cell": {"a": 5.453, "b": 6.813, "c": 9.426, "beta": 123.48}, "sites": [["Bi", "4e", 0.2901, 0.1055, 0.7693], ["Te", "2a", 0, 0, 0], ["O", "4e", 0.1354, 0.0913, 0.2248], ["O", "4e", 0.2648, 0.7799, 0.0977], ["O", "4e", 0.3117, 0.1455, 0.0067]], "relaxed_in": "r²SCAN", "starting_structure": "a calculated one from the Open Quantum Materials Database"}, "values": {"host_band_gap_eV": 4.92, "stable_charges": [1, -1], "further_charges_may_be_stable": true, "transition_levels": [{"charges": "+1/-1", "above_valence_band_eV": 3.51, "below_conduction_band_eV": 1.4}], "formation_energy_with_fermi_level_at_valence_band_top_eV": {"+1": -1.24, "0": 2.56, "-1": 5.78}, "formation_energy_with_fermi_level_in_mid_gap_eV": 1.21, "growth_for_these_energies": {"chemical_potentials_from_elements_at_0_K_eV": {"Te": -3.33, "Bi": -3.51}, "in_equilibrium_with": ["solid TeO₃ from the Materials Project", "solid Bi₆Te₂O₁₅", "solid BiTeO₄ from the Materials Project"]}, "capture_of_a_carrier": {"charge_before": -1, "captures": "hole", "zero_phonon_line_eV": 3.22, "relaxation_energy_eV": 0.66, "mean_phonon_energy_meV": 67, "huang_rhys_factor": null, "classical_barrier_to_nonradiative_capture_eV": 2.46, "emission_peak_if_radiative_eV": 2.56, "emission_width_at_300_K_eV": 0.54}}, "ground_state": {"method": "r²SCAN", "program": "our DFT code", "energy_above_hull_meV_per_atom": 27, "magnetic_order": "none"}, "notes_on_the_results": {"notes": ["Aligned by the mean electrostatic potential, HSE06's valence-band top lies 0.60 eV below r²SCAN's, and its conduction-band bottom 0.28 eV above r²SCAN's, whose gap is 4.04 eV with the supercell's settings. These values leave out spin–orbit coupling, which narrows the ground state's gap by 0.40 eV. Unless it is said below, a deep level stays put while those edges move, so its depth changes by that edge's shift.", "The level (+1/−1) takes more than one electron at once (negative U), and there the charge 0 lies 0.29 eV higher.", "At a charge of +1, it has 3 O at 1.94 Å, where Bi had 3 O at 2.18 Å. At a charge of −1, it has 2 O at 2.00 to 2.03 Å, where Bi had 3 O at 2.18 Å (of which 1 O is now 3.08 Å away), and lies 0.3 Å off the site. At a charge of −3, it has 2 O at 2.22 to 2.32 Å, where Bi had 3 O at 2.18 Å (of which 2 O are now 3.46 to 3.62 Å away), and lies 1.1 Å off the site.", "By these energies the crystal can't form from O₂ at 1000 K and 1 bar (−1.10 eV for O), so, of the growths that its competing phases allow, the one that needs the least of that gas is taken, whether or not it is the best. These energies put the crystal 3 meV per atom above its competing phases of other formulas, which is within the functional's error, so it is taken as level with them, which narrows the chemical potentials' range or fixes them.", "At a charge of −1 the defect can capture a hole from the valence-band top, which frees 3.22 eV. The atoms then move, by 11.3 amu^½ Å in mass-weighted distance, and give 0.66 eV to phonons, so the emission peaks at 2.56 eV. Of that relaxation, 0.32 eV is the correction for the cell's size, mostly for the ions' polarisation beyond it. The motion and its forces are only those within the cell. By the forces that set off that motion, the phonons' mean energy is 67 meV, and so the Huang–Rhys factor is 9.9. That makes the band 0.50 eV wide at half its height in the cold, and 0.54 eV at 300 K. The two states' parabolas cross 2.5 eV up, which is the classical barrier to capture without light. Any error in HSE06's gap passes into these energies. This capture is at the level (0/−1), 3.22 eV above the valence-band top and 1.69 eV below the conduction-band bottom. That isn't among the levels above, since the state at a charge of 0 misses being stable by 0.29 eV where it comes nearest. In that state, with one unpaired electron and 93% of the atoms' spin on one Te and five O, it has 3 O at 1.86 to 1.97 Å, where Bi had 3 O at 2.18 Å, and lies 0.3 Å off the site. Stiff modes rule the phonons' mean energy, and far softer ones the atoms' motion, so that Huang–Rhys factor can't be trusted. The hole is taken from its band's edge, though by this method it first traps itself in this crystal, by 0.76 eV, which would lower the zero-phonon line by as much. In our tests in GaN, this method's emission peaks were 0.15 to 0.9 eV too low.", "At a charge of −3, but for the move of the conduction-band bottom to HSE06's, electrons are bound hardly more deeply than in the perfect crystal, if at all, and may lie on the host. So that charge isn't counted. Whether a charge more negative than −1 is stable isn't known, since that turns on an energy that this method can't give.", "These numbers aren't settled, and are only for information. With the Fermi level at the valence-band top, the formation energy came out at 9.66 eV at a charge of −2 and 13.28 eV at −3. Counted from the valence-band top, the runs put the level (−1/−3) at 3.75 eV.", "With the Fermi level less than 1.24 eV above the valence-band top its energy is below zero, so it would form until it had pushed the Fermi level back.", "The remaining notes are on the crystal's structure and ground state.", "The crystal's relaxation moved far from the starting structure.", "The crystal lies 27 meV per atom above another structure of this formula, one from our own calculations in space group P2_1/c too but with its atoms arranged differently.", "Another structure of this formula, one from the Materials Project in space group Cmce, lies 19 meV per atom below the crystal.", "Without spin–orbit coupling, a wide gap in r²SCAN of an oxide of Bi is typically within about 10% of the measured edge of absorption."], "on_the_method": {"known_error": "This sort of defect wasn't checked systematically, but donors' levels deeper than 0.1 eV were 0.4 eV from measured ones on average, and anion vacancies' 0.6 eV; formation energies were 0.5 eV off for Schottky and Frenkel pairs, nearly all in halides, and a like calculation of neutral oxygen vacancies was 0.8 eV off."}}, "run_times": {"this_property": ["Our DFT code, r²SCAN single point (18 atoms, 36 k-points): 10 s on 4 vCPUs (AMD EPYC).", "Our DFT code, HSE06 single point with band energies (18 atoms, 24 k-points, bands at 3 k-points): 87 s on 16 vCPUs (AMD EPYC).", "Our DFT code, r²SCAN single point with band energies (18 atoms, 72 k-points, bands at 4 k-points): 21 s on 4 vCPUs (AMD EPYC).", "Our DFT code, r²SCAN DFPT Γ-point phonons, permittivity and Born charges with their ground state (18 atoms, 36 k-points, further k-points of its own for the field's response): 46 s on 16 vCPUs (AMD EPYC).", "pydefect, finite-size charge corrections, 21 runs: 2 to 4 s each on 4 vCPUs, summing to 52 s.", "Its runs, timed or not, include those on the perfect crystal, and any on an element, but not those behind its hull of competing phases."]}}